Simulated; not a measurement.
{"material": "amorphous Ho₂O₃ on InP", "family": "amorphous insulators on silicon, germanium and other cubic channels", "design": {"channel": "InP", "host": "Ho", "guest": null, "share": 0.4, "nitrogen": 0}, "what": "one periodic stack of amorphous Ho₂O₃ and InP(001), with two interfaces", "formula": "Ho54In48O93P40", "method": "A stack is periodic, with two abrupt interfaces on InP(001), and has no native oxide, interlayer, hydrogen or fixed charge. Both of the channel's faces end in In. The insulator has just enough extra anions to take the electrons of the faces' cut bonds. The insulator was melted and quenched between the faces by the learned potential PET-MAD, with every mass set to 25 u, under restraints that keep the channel whole, its back bonds free of anions, the anions apart and the film unpolarised. Then r²SCAN relaxed it for up to about eight steps at one k-point, with the channel's inner planes held, and lined up the two sides by the potentials at their atoms. The insulator's edges are medians over 6 cells of the glass alone, which PET-MAD quenched and r²SCAN relaxed. They are from PBE0 with 1/ε∞ of exact exchange, in one snapshot of PET-MAD's zero-point and 300 K vibrations. The channel's edges are HSE06's at r²SCAN's lattice, with the valence edge raised as spin–orbit coupling raises r²SCAN's. The code is our DFT code, but for the channel's lattice and spin–orbit shift and the glass's ε∞, which are VASP's.", "check_against_measurements": {"summary": "This method failed its check, against internal photoemission from one group on 12 channels and photoemission from seven groups on silicon. Between channels, a change in the insulator's conduction edge over the channel's valence edge was 0.68 eV off (root mean square), where 0.5 was allowed and predicting no change gives 0.70. A change of insulator was 0.69 eV off for electrons, against 0.64, and 0.87 for holes, against 0.92. Without silica, both were about twice as far off as predicting no change. Against internal photoemission, the conduction edges of insulators other than silica lay 0.5 eV too low on silicon, on average, and 0.5 eV too high on germanium. Barriers for holes were 0.7 eV too high on average, and Al₂O₃'s and HfO₂'s on silicon 0.9 to 2.3 eV too high. Nine of the alloy channels weren't compared, SiGe among them. The channel's gap, which the barrier for electrons subtracts, is unchecked, as are the density, the permittivity and the bonds.", "properties": {}}, "known_limit": "Where our DFT code holds a lanthanide's 4f shell in the core, it uses pslibrary's PAW files with an added f projector. That projector was set by agreement with VASP, so a repeat in VASP isn't wholly independent.", "caveats": ["The potential feels no long-range field, and it sets where the ions near the interface end up, and so the interface's dipole. Melting eight pairs again in r²SCAN moved their mean barriers by up to 0.7 eV, and the standard errors leave that out.", "A stack has a gap if r²SCAN gives it over 0.3 eV at its one k-point. The others are averaged in, and the mean is unsound if they are the majority.", "The learned potential treated Ho as Y. DFT has Ho with its 4f shell in the core, so the edges leave out any 4f levels.", "By our own rule, a cell is partly crystallised if its cations' strongest Bragg peak is over half a perfect crystal's. Glassy ones have 0.15 to 0.4 of it, and some lie between.", "The hybrid's gaps of these glasses can miss those of real films by about 2 eV either way. Silica's is 9.9 eV against a measured 8.9 (Afanas'ev and Stesmans, 2000)."], "this_stack": {"electron_barrier_ev": 2.075, "hole_barrier_ev": 1.84, "r2scan_gap_at_one_k_point_ev": 1.613}, "mean_of_all_stacks": {"electron_barrier_ev": 1.942, "hole_barrier_ev": 1.973, "percent_with_a_gap": 100.0}, "partly_crystallised": false, "strongest_bragg_peak_of_the_cations": 0.456, "mean_atom_of_the_channel_faces": {"bonds_to_insulator_anions": 2.438, "bonds_to_insulator_cations": 0.0, "bonds_along_the_face": 0.0, "share_with_under_four_bonds": 0.062}, "largest_force_left_ev_angstrom": 0.077, "quench_ps": 13.8, "structure_from_learned_potential": {"lattice_angstrom": [[11.81, 0.0, 0.0], [0.0, 11.81, 0.0], [0.0, 0.0, 32.224]], "sites_fractional": [["In", 0.984, 0.9911, 0.4666], ["In", 0.2272, 0.2544, 0.468], ["In", 0.9875, 0.5099, 0.4521], ["In", 0.2815, 0.7828, 0.4584], ["In", 0.4897, 0.0125, 0.4498], ["In", 0.7357, 0.2648, 0.4632], ["In", 0.5196, 0.5128, 0.463], ["In", 0.7197, 0.7594, 0.471], ["P", 0.1258, 0.382, 0.4135], ["P", 0.3587, 0.1448, 0.4126], ["P", 0.1221, 0.8771, 0.4172], ["P", 0.3792, 0.6262, 0.416], ["P", 0.6198, 0.3797, 0.412], ["P", 0.866, 0.1278, 0.4191], ["P", 0.6191, 0.8748, 0.4129], ["P", 0.8593, 0.6439, 0.4148], ["In", 0.9974, 0.2478, 0.3693], ["In", 0.2468, 0.0025, 0.3679], ["In", 0.9988, 0.75, 0.3683], ["In", 0.2532, 0.503, 0.367], ["In", 0.4985, 0.2516, 0.3665], ["In", 0.7501, 0.0012, 0.3686], ["In", 0.5002, 0.7487, 0.3661], ["In", 0.752, 0.5043, 0.3678], ["P", 0.125, 0.125, 0.3207], ["P", 0.375, 0.375, 0.3207], ["P", 0.125, 0.625, 0.3207], ["P", 0.375, 0.875, 0.3207], ["P", 0.625, 0.125, 0.3207], ["P", 0.875, 0.375, 0.3207], ["P", 0.625, 0.625, 0.3207], ["P", 0.875, 0.875, 0.3207], ["In", 0.0, 0.0, 0.2749], ["In", 0.25, 0.25, 0.2749], ["In", 0.0, 0.5, 0.2749], ["In", 0.25, 0.75, 0.2749], ["In", 0.5, 0.0, 0.2749], ["In", 0.75, 0.25, 0.2749], ["In", 0.5, 0.5, 0.2749], ["In", 0.75, 0.75, 0.2749], ["P", 0.125, 0.375, 0.2291], ["P", 0.375, 0.125, 0.2291], ["P", 0.125, 0.875, 0.2291], ["P", 0.375, 0.625, 0.2291], ["P", 0.625, 0.375, 0.2291], ["P", 0.875, 0.125, 0.2291], ["P", 0.625, 0.875, 0.2291], ["P", 0.875, 0.625, 0.2291], ["In", 0.0, 0.25, 0.1832], ["In", 0.25, 0.0, 0.1832], ["In", 0.0, 0.75, 0.1832], ["In", 0.25, 0.5, 0.1832], ["In", 0.5, 0.25, 0.1832], ["In", 0.75, 0.0, 0.1832], ["In", 0.5, 0.75, 0.1832], ["In", 0.75, 0.5, 0.1832], ["P", 0.125, 0.125, 0.1374], ["P", 0.375, 0.375, 0.1374], ["P", 0.125, 0.625, 0.1374], ["P", 0.375, 0.875, 0.1374], ["P", 0.625, 0.125, 0.1374], ["P", 0.875, 0.375, 0.1374], ["P", 0.625, 0.625, 0.1374], ["P", 0.875, 0.875, 0.1374], ["In", 0.004, 0.9989, 0.0892], ["In", 0.2543, 0.2457, 0.0926], ["In", 0.0054, 0.498, 0.0896], ["In", 0.2574, 0.7422, 0.0905], ["In", 0.5109, 0.9917, 0.0927], ["In", 0.7596, 0.2439, 0.0901], ["In", 0.5092, 0.4957, 0.0921], ["In", 0.7589, 0.7431, 0.091], ["P", 0.1362, 0.3695, 0.0432], ["P", 0.3942, 0.1274, 0.0497], ["P", 0.1386, 0.8699, 0.0435], ["P", 0.3972, 0.6273, 0.0412], ["P", 0.6467, 0.385, 0.0461], ["P", 0.8944, 0.135, 0.0396], ["P", 0.6441, 0.8785, 0.045], ["P", 0.889, 0.628, 0.0429], ["In", 0.0352, 0.2535, 0.9835], ["In", 0.2708, 0.0023, 0.0046], ["In", 0.0059, 0.7592, 0.9944], ["In", 0.3069, 0.456, 0.0086], ["In", 0.5268, 0.2495, 0.0057], ["In", 0.7905, 0.9862, 0.9981], ["In", 0.5507, 0.7385, 0.9972], ["In", 0.7708, 0.5028, 0.9925], ["O", 0.6783, 0.0062, 0.7749], ["O", 0.1558, 0.1165, 0.9759], ["O", 0.795, 0.9362, 0.5847], ["Ho", 0.7808, 0.2475, 0.6984], ["O", 0.3535, 0.3642, 0.7112], ["Ho", 0.4076, 0.5401, 0.7212], ["O", 0.0915, 0.1642, 0.5672], ["Ho", 0.2349, 0.2805, 0.5863], ["O", 0.8208, 0.9158, 0.6724], ["O", 0.546, 0.4699, 0.7598], ["Ho", 0.6066, 0.0856, 0.9009], ["O", 0.3304, 0.7256, 0.7351], ["Ho", 0.0058, 0.249, 0.7631], ["O", 0.8239, 0.6736, 0.5477], ["O", 0.7168, 0.7667, 0.7779], ["O", 0.6011, 0.1208, 0.4826], ["O", 0.6892, 0.6542, 0.9719], ["Ho", 0.7282, 0.263, 0.5873], ["O", 0.033, 0.6613, 0.9427], ["O", 0.199, 0.1256, 0.8836], ["O", 0.6897, 0.2396, 0.8749], ["O", 0.3023, 0.5628, 0.7967], ["O", 0.7112, 0.9815, 0.9421], ["O", 0.6251, 0.2206, 0.9541], ["Ho", 0.1497, 0.704, 0.7258], ["Ho", 0.7171, 0.8027, 0.7109], ["Ho", 0.9086, 0.5308, 0.7161], ["Ho", 0.8217, 0.8807, 0.8997], ["Ho", 0.5593, 0.3556, 0.9045], ["Ho", 0.1758, 0.3893, 0.7019], ["O", 0.0346, 0.9629, 0.6431], ["Ho", 0.8078, 0.2825, 0.9282], ["Ho", 0.9491, 0.3788, 0.634], ["Ho", 0.9884, 0.2709, 0.5221], ["O", 0.133, 0.953, 0.7355], ["Ho", 0.0556, 0.2419, 0.8693], ["O", 0.0565, 0.933, 0.5294], ["Ho", 0.4866, 0.2903, 0.6735], ["Ho", 0.6075, 0.3171, 0.7904], ["Ho", 0.6564, 0.5503, 0.6539], ["O", 0.1605, 0.2163, 0.7302], ["O", 0.9573, 0.1612, 0.9252], ["O", 0.7361, 0.9941, 0.8574], ["O", 0.2961, 0.7568, 0.867], ["O", 0.2528, 0.1361, 0.6302], ["Ho", 0.074, 0.0043, 0.9267], ["Ho", 0.4459, 0.8271, 0.699], ["O", 0.1401, 0.332, 0.9315], ["O", 0.8715, 0.1987, 0.6317], ["O", 0.5241, 0.6715, 0.5814], ["Ho", 0.0895, 0.9516, 0.8057], ["Ho", 0.1213, 0.538, 0.811], ["O", 0.1792, 0.5526, 0.8792], ["Ho", 0.1537, 0.5828, 0.6268], ["Ho", 0.9829, 0.7546, 0.5279], ["Ho", 0.9527, 0.0625, 0.5927], ["O", 0.9622, 0.6019, 0.8449], ["O", 0.4295, 0.4412, 0.5134], ["O", 0.7276, 0.7506, 0.8685], ["O", 0.6692, 0.3281, 0.5203], ["Ho", 0.3407, 0.7971, 0.7986], ["O", 0.849, 0.1461, 0.5398], ["Ho", 0.899, 0.7313, 0.7958], ["Ho", 0.6872, 0.7665, 0.5811], ["O", 0.2681, 0.9612, 0.8168], ["Ho", 0.2438, 0.5311, 0.5158], ["O", 0.8035, 0.2881, 0.7875], ["O", 0.4816, 0.1783, 0.797], ["O", 0.3654, 0.9264, 0.487], ["O", 0.0068, 0.1245, 0.8181], ["Ho", 0.3612, 0.587, 0.8592], ["Ho", 0.2943, 0.2069, 0.9355], ["Ho", 0.4662, 0.4921, 0.5851], ["O", 0.777, 0.4297, 0.677], ["O", 0.8781, 0.3919, 0.4827], ["O", 0.8901, 0.377, 0.5698], ["O", 0.9279, 0.8999, 0.9642], ["O", 0.6629, 0.4584, 0.5911], ["O", 0.3221, 0.1853, 0.5216], ["Ho", 0.8191, 0.0818, 0.8028], ["O", 0.2769, 0.5164, 0.5802], ["Ho", 0.5012, 0.2389, 0.5296], ["Ho", 0.9581, 0.9633, 0.7137], ["O", 0.2411, 0.5618, 0.6849], ["O", 0.706, 0.4507, 0.9326], ["Ho", 0.6298, 0.6288, 0.9073], ["O", 0.6624, 0.4696, 0.839], ["Ho", 0.6301, 0.603, 0.7916], ["O", 0.6082, 0.1214, 0.569], ["O", 0.9726, 0.5644, 0.6493], ["O", 0.5466, 0.9073, 0.6047], ["Ho", 0.0354, 0.4863, 0.9202], ["Ho", 0.1169, 0.7403, 0.8863], ["Ho", 0.936, 0.7565, 0.6445], ["O", 0.0029, 0.8928, 0.8733], ["O", 0.8879, 0.1231, 0.7336], ["O", 0.4382, 0.2131, 0.8913], ["O", 0.6515, 0.1945, 0.6483], ["O", 0.9256, 0.7337, 0.7182], ["O", 0.4898, 0.4781, 0.6556], ["O", 0.7514, 0.7085, 0.6443], ["O", 0.916, 0.3937, 0.9719], ["O", 0.5016, 0.7086, 0.8259], ["O", 0.3197, 0.9178, 0.6608], ["Ho", 0.2141, 0.0318, 0.5238], ["Ho", 0.6153, 0.8772, 0.8201], ["O", 0.1604, 0.3594, 0.5193], ["O", 0.1339, 0.3838, 0.6333], ["Ho", 0.4413, 0.8182, 0.5468], ["O", 0.6555, 0.5983, 0.4889], ["O", 0.0733, 0.609, 0.497], ["O", 0.4837, 0.9713, 0.866], ["O", 0.4651, 0.9022, 0.7643], ["Ho", 0.177, 0.8763, 0.6185], ["O", 0.4221, 0.1149, 0.6878], ["O", 0.1909, 0.8653, 0.9325], ["O", 0.6189, 0.8464, 0.5204], ["O", 0.8519, 0.8784, 0.4901], ["O", 0.373, 0.0309, 0.9526], ["O", 0.397, 0.3432, 0.9727], ["O", 0.9149, 0.9186, 0.7813], ["O", 0.4317, 0.2926, 0.5947], ["O", 0.0792, 0.5325, 0.7436], ["O", 0.9224, 0.3716, 0.886], ["O", 0.0473, 0.3661, 0.8152], ["Ho", 0.6842, 0.0073, 0.6365], ["O", 0.6128, 0.2454, 0.7273], ["O", 0.5963, 0.9374, 0.6919], ["O", 0.4977, 0.7577, 0.9368], ["O", 0.0625, 0.7372, 0.5882], ["O", 0.8198, 0.5608, 0.7752], ["O", 0.3107, 0.9396, 0.5732], ["Ho", 0.5357, 0.0706, 0.7424], ["Ho", 0.4129, 0.0428, 0.6196], ["Ho", 0.8486, 0.4404, 0.8291], ["Ho", 0.3657, 0.1017, 0.8397], ["Ho", 0.7692, 0.4942, 0.5332], ["O", 0.9691, 0.3507, 0.7055], ["O", 0.5687, 0.6774, 0.7044], ["O", 0.4819, 0.5181, 0.9009], ["O", 0.3136, 0.7066, 0.5155], ["Ho", 0.7171, 0.0136, 0.5261], ["O", 0.109, 0.7496, 0.7978], ["Ho", 0.2372, 0.0794, 0.6962], ["O", 0.0959, 0.1355, 0.4805], ["O", 0.1254, 0.7488, 0.6628], ["Ho", 0.3741, 0.8746, 0.9124]]}, "structure_after_r2scan": {"lattice_angstrom": [[11.81, 0.0, 0.0], [0.0, 11.81, 0.0], [0.0, 0.0, 32.224]], "sites_fractional": [["In", 0.9602, 0.0162, 0.4718], ["In", 0.2207, 0.2434, 0.4717], ["In", 0.9807, 0.5068, 0.4548], ["In", 0.2752, 0.7746, 0.4568], ["In", 0.4893, 0.0062, 0.4499], ["In", 0.7265, 0.2641, 0.4652], ["In", 0.5074, 0.5068, 0.4644], ["In", 0.7259, 0.7464, 0.4767], ["P", 0.1232, 0.3784, 0.4165], ["P", 0.3555, 0.1408, 0.4143], ["P", 0.1135, 0.8829, 0.4214], ["P", 0.3781, 0.6251, 0.4141], ["P", 0.6135, 0.3785, 0.4128], ["P", 0.8584, 0.1361, 0.417], ["P", 0.6241, 0.8694, 0.4152], ["P", 0.8562, 0.6411, 0.4158], ["In", 0.9976, 0.2493, 0.3694], ["In", 0.2427, 0.9985, 0.3697], ["In", 0.9986, 0.7511, 0.3706], ["In", 0.2496, 0.4994, 0.3679], ["In", 0.4951, 0.2484, 0.3673], ["In", 0.7473, 0.9983, 0.369], ["In", 0.5025, 0.7502, 0.3667], ["In", 0.7486, 0.5018, 0.3688], ["P", 0.125, 0.125, 0.3207], ["P", 0.375, 0.375, 0.3207], ["P", 0.125, 0.625, 0.3207], ["P", 0.375, 0.875, 0.3207], ["P", 0.625, 0.125, 0.3207], ["P", 0.875, 0.375, 0.3207], ["P", 0.625, 0.625, 0.3207], ["P", 0.875, 0.875, 0.3207], ["In", 0.0, 0.0, 0.2749], ["In", 0.25, 0.25, 0.2749], ["In", 0.0, 0.5, 0.2749], ["In", 0.25, 0.75, 0.2749], ["In", 0.5, 0.0, 0.2749], ["In", 0.75, 0.25, 0.2749], ["In", 0.5, 0.5, 0.2749], ["In", 0.75, 0.75, 0.2749], ["P", 0.125, 0.375, 0.2291], ["P", 0.375, 0.125, 0.2291], ["P", 0.125, 0.875, 0.2291], ["P", 0.375, 0.625, 0.2291], ["P", 0.625, 0.375, 0.2291], ["P", 0.875, 0.125, 0.2291], ["P", 0.625, 0.875, 0.2291], ["P", 0.875, 0.625, 0.2291], ["In", 0.0, 0.25, 0.1832], ["In", 0.25, 0.0, 0.1832], ["In", 0.0, 0.75, 0.1832], ["In", 0.25, 0.5, 0.1832], ["In", 0.5, 0.25, 0.1832], ["In", 0.75, 0.0, 0.1832], ["In", 0.5, 0.75, 0.1832], ["In", 0.75, 0.5, 0.1832], ["P", 0.125, 0.125, 0.1374], ["P", 0.375, 0.375, 0.1374], ["P", 0.125, 0.625, 0.1374], ["P", 0.375, 0.875, 0.1374], ["P", 0.625, 0.125, 0.1374], ["P", 0.875, 0.375, 0.1374], ["P", 0.625, 0.625, 0.1374], ["P", 0.875, 0.875, 0.1374], ["In", 0.0016, 0.998, 0.0879], ["In", 0.2506, 0.2483, 0.0917], ["In", 0.004, 0.499, 0.088], ["In", 0.2537, 0.7432, 0.0898], ["In", 0.509, 0.9923, 0.092], ["In", 0.7576, 0.2441, 0.0893], ["In", 0.5073, 0.4954, 0.0917], ["In", 0.7577, 0.7433, 0.0892], ["P", 0.127, 0.3633, 0.04], ["P", 0.3819, 0.1201, 0.0486], ["P", 0.1259, 0.8605, 0.0412], ["P", 0.3891, 0.6204, 0.0407], ["P", 0.6365, 0.3777, 0.0446], ["P", 0.8865, 0.13, 0.0375], ["P", 0.6379, 0.8764, 0.0426], ["P", 0.8808, 0.6216, 0.0397], ["In", 0.0144, 0.2456, 0.9798], ["In", 0.2523, 0.9986, 0.0036], ["In", 0.9942, 0.7509, 0.988], ["In", 0.2996, 0.4492, 0.0061], ["In", 0.5141, 0.2391, 0.005], ["In", 0.7796, 0.9838, 0.9936], ["In", 0.5388, 0.7328, 0.9969], ["In", 0.7563, 0.4931, 0.99], ["O", 0.659, 0.9761, 0.7651], ["O", 0.1343, 0.1061, 0.9728], ["O", 0.7913, 0.936, 0.5846], ["Ho", 0.7545, 0.2401, 0.7002], ["O", 0.3298, 0.3533, 0.7143], ["Ho", 0.3781, 0.5239, 0.7283], ["O", 0.0426, 0.2114, 0.5843], ["Ho", 0.2291, 0.2703, 0.5862], ["O", 0.8049, 0.8974, 0.6721], ["O", 0.5282, 0.4524, 0.7577], ["Ho", 0.5853, 0.079, 0.8969], ["O", 0.3099, 0.7121, 0.7367], ["Ho", 0.9866, 0.2286, 0.7594], ["O", 0.8112, 0.6771, 0.5393], ["O", 0.707, 0.7543, 0.7823], ["O", 0.5933, 0.1161, 0.485], ["O", 0.6713, 0.6431, 0.9707], ["Ho", 0.699, 0.2765, 0.5959], ["O", 0.0121, 0.6494, 0.9362], ["O", 0.176, 0.1152, 0.8816], ["O", 0.6548, 0.2386, 0.8726], ["O", 0.2846, 0.5306, 0.7927], ["O", 0.6982, 0.9825, 0.9375], ["O", 0.6074, 0.2074, 0.9526], ["Ho", 0.1298, 0.6882, 0.724], ["Ho", 0.691, 0.8327, 0.72], ["Ho", 0.8898, 0.5062, 0.7112], ["Ho", 0.8015, 0.8797, 0.8955], ["Ho", 0.5271, 0.343, 0.9089], ["Ho", 0.1558, 0.3788, 0.703], ["O", 0.0462, 0.9834, 0.6467], ["Ho", 0.7837, 0.2761, 0.923], ["Ho", 0.9567, 0.33, 0.6301], ["Ho", 0.9754, 0.2725, 0.5256], ["O", 0.1172, 0.9405, 0.7344], ["Ho", 0.029, 0.2241, 0.8658], ["O", 0.0709, 0.9316, 0.5536], ["Ho", 0.4651, 0.2851, 0.6761], ["Ho", 0.5893, 0.3033, 0.7923], ["Ho", 0.6335, 0.5492, 0.6587], ["O", 0.133, 0.1974, 0.7227], ["O", 0.9326, 0.1489, 0.921], ["O", 0.7119, 0.9881, 0.8516], ["O", 0.2803, 0.7435, 0.8645], ["O", 0.2485, 0.1101, 0.618], ["Ho", 0.0556, 0.992, 0.923], ["Ho", 0.427, 0.8096, 0.7012], ["O", 0.1164, 0.3202, 0.9272], ["O", 0.8377, 0.1747, 0.6317], ["O", 0.5145, 0.6684, 0.5812], ["Ho", 0.0674, 0.9362, 0.802], ["Ho", 0.1034, 0.5154, 0.8084], ["O", 0.1611, 0.541, 0.8746], ["Ho", 0.1397, 0.569, 0.6279], ["Ho", 0.9781, 0.7538, 0.5296], ["Ho", 0.9491, 0.0498, 0.5912], ["O", 0.9438, 0.5828, 0.8391], ["O", 0.4139, 0.4319, 0.5133], ["O", 0.6898, 0.7545, 0.8728], ["O", 0.6581, 0.3262, 0.5222], ["Ho", 0.319, 0.792, 0.7976], ["O", 0.8716, 0.1136, 0.5255], ["Ho", 0.8884, 0.7088, 0.7871], ["Ho", 0.6775, 0.7649, 0.5818], ["O", 0.2445, 0.9517, 0.8158], ["Ho", 0.2351, 0.5239, 0.5171], ["O", 0.7813, 0.2698, 0.7831], ["O", 0.4696, 0.1558, 0.7988], ["O", 0.3631, 0.9175, 0.4868], ["O", 0.9811, 0.1062, 0.8141], ["Ho", 0.344, 0.5751, 0.8542], ["Ho", 0.2689, 0.1964, 0.9332], ["Ho", 0.452, 0.4893, 0.5877], ["O", 0.7426, 0.4165, 0.6793], ["O", 0.8691, 0.3945, 0.487], ["O", 0.8631, 0.3644, 0.5732], ["O", 0.9123, 0.893, 0.9596], ["O", 0.6423, 0.4597, 0.5931], ["O", 0.316, 0.1708, 0.5253], ["Ho", 0.7988, 0.0587, 0.7949], ["O", 0.2644, 0.5151, 0.5809], ["Ho", 0.4944, 0.2333, 0.5321], ["Ho", 0.9481, 0.9556, 0.7081], ["O", 0.2203, 0.5518, 0.6872], ["O", 0.6805, 0.4396, 0.9312], ["Ho", 0.6066, 0.6189, 0.9075], ["O", 0.653, 0.4631, 0.8324], ["Ho", 0.6156, 0.5901, 0.7858], ["O", 0.6182, 0.1251, 0.5701], ["O", 0.9631, 0.5361, 0.6482], ["O", 0.5523, 0.9065, 0.5991], ["Ho", 0.0143, 0.4747, 0.9137], ["Ho", 0.0979, 0.7288, 0.8806], ["Ho", 0.9185, 0.7225, 0.6463], ["O", 0.9837, 0.8828, 0.8693], ["O", 0.8672, 0.107, 0.7298], ["O", 0.4143, 0.1982, 0.8908], ["O", 0.6226, 0.1894, 0.6515], ["O", 0.9205, 0.7072, 0.7168], ["O", 0.4671, 0.4751, 0.6573], ["O", 0.7423, 0.6833, 0.6368], ["O", 0.8964, 0.3852, 0.966], ["O", 0.4797, 0.6936, 0.8207], ["O", 0.3044, 0.8988, 0.6608], ["Ho", 0.228, 0.0078, 0.5252], ["Ho", 0.5934, 0.8584, 0.821], ["O", 0.1531, 0.3491, 0.5217], ["O", 0.1382, 0.3716, 0.6357], ["Ho", 0.4398, 0.8052, 0.5442], ["O", 0.6429, 0.5881, 0.4909], ["O", 0.0662, 0.6067, 0.4996], ["O", 0.4604, 0.9563, 0.8655], ["O", 0.4473, 0.8887, 0.7628], ["Ho", 0.1582, 0.8646, 0.6142], ["O", 0.3887, 0.1117, 0.6878], ["O", 0.1674, 0.8491, 0.9283], ["O", 0.6181, 0.8419, 0.5188], ["O", 0.8601, 0.8791, 0.4934], ["O", 0.3456, 0.0187, 0.9493], ["O", 0.386, 0.3329, 0.9686], ["O", 0.8951, 0.9016, 0.7734], ["O", 0.4277, 0.2954, 0.5943], ["O", 0.0565, 0.5148, 0.7428], ["O", 0.8992, 0.3589, 0.8805], ["O", 0.0316, 0.3448, 0.8112], ["Ho", 0.681, 0.0109, 0.6342], ["O", 0.5869, 0.2302, 0.7295], ["O", 0.5637, 0.9394, 0.6855], ["O", 0.4747, 0.7437, 0.9372], ["O", 0.0386, 0.7174, 0.5902], ["O", 0.8009, 0.5454, 0.7692], ["O", 0.3135, 0.912, 0.5745], ["Ho", 0.5064, 0.0617, 0.7404], ["Ho", 0.4072, 0.0126, 0.625], ["Ho", 0.8303, 0.4278, 0.8227], ["Ho", 0.3456, 0.0868, 0.84], ["Ho", 0.7534, 0.4895, 0.5361], ["O", 0.9461, 0.3298, 0.7021], ["O", 0.5665, 0.6815, 0.709], ["O", 0.4625, 0.507, 0.896], ["O", 0.3101, 0.6959, 0.5131], ["Ho", 0.7103, 0.0092, 0.5273], ["O", 0.0954, 0.737, 0.7969], ["Ho", 0.2044, 0.0606, 0.6876], ["O", 0.0968, 0.1233, 0.4917], ["O", 0.1083, 0.7407, 0.6618], ["Ho", 0.3527, 0.8592, 0.9119]]}, "definitions": "The barrier for holes is the channel's valence edge less the insulator's, and that for electrons is the insulator's conduction edge less the channel's. By our own rule, the glass's valence edge passes over one filled level for every 20 anions, which in oxides usually puts it 0.2 to 0.7 eV under the highest, and with nitrogen can put it further. Its conduction edge passes over up to as many empty levels that are spread over fewer than ten atoms.", "run_times": ["r²SCAN and HSE06 on the channel's crystal in our DFT code (8 atoms): 28 s on 16 vCPUs (AMD EPYC).", "melt, quench and vibrations of the glass with PET-MAD, 6 runs (95 atoms): 888 to 1,069 s each on 4 vCPUs (Intel Xeon).", "r²SCAN relaxation of the glass in our DFT code, 6 runs (95 atoms): 86 to 418 s each on 16 vCPUs (AMD EPYC).", "levels of the glass in our DFT code, once with HSE06 and twice with dielectric-dependent PBE0, 6 runs (95 atoms): 182 to 625 s each on 16 vCPUs (AMD EPYC, Intel Xeon).", "melt and quench of the insulator on the channel with PET-MAD, 10 runs (235 atoms): 545 to 1,820 s each on 16 vCPUs (AMD EPYC, Intel Xeon).", "r²SCAN relaxation of the stack in our DFT code, 10 runs (235 atoms): 311 to 745 s each on 16 vCPUs (AMD EPYC, Intel Xeon)."]}